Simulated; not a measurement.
{"formula": "Li2PbThTe4", "space_group": "P2/m", "property": "band gap", "method": {"name": "HSE06, without phonons or spin–orbit coupling, but for the values that name the coupling", "program": "dft", "known_error": "In our tests on 150 semiconductors to which it gave 1 to 4 eV, HSE06 missed the measured gap by 0.3 eV on average, and was up to about 1 eV too narrow in ionic ones."}, "notes": ["HSE06's band edges were sought on its k-mesh, at points where the ground state's bands lie at or near their edges, and where its own levels pointed to a narrower gap. So a place that symmetry doesn't fix is usually taken from those bands, and is only rough.", "The change that spin–orbit coupling makes to the gap is from HSE06 made self-consistent with it.", "In our tests on 16 gaps under 4 eV, HSE06 with the coupling was 0.2 eV narrower than measured on average, and it can be 1 eV narrower in an ionic crystal.", "Coordinates of k are in the reciprocal axes of the conventional cell."], "values": {"band_gap_eV": 1.23, "gap_type": "indirect", "valence_top_at": "near k = (0, 0.11, 0.5)", "conduction_bottom_at": "Γ", "least_direct_gap_eV": 1.57, "least_direct_gap_at": "zone-boundary point k = (0.5, 0, −0.5)", "band_gap_with_spin_orbit_eV": 1.18, "least_direct_gap_with_spin_orbit_eV": 1.46}, "structure": {"cell": {"a": 7.446, "b": 4.478, "c": 7.78, "beta": 109.7}, "sites": [["Li", "1a", 0, 0, 0], ["Li", "1f", 0, 0.5, 0.5], ["Pb", "1e", 0.5, 0.5, 0], ["Th", "1g", 0.5, 0, 0.5], ["Te", "2m", 0.2367, 0, 0.7358], ["Te", "2n", 0.2385, 0.5, 0.2535]], "relaxed_in": "r²SCAN+rVV10", "starting_structure": "a calculated one from the Alexandria database"}, "ground_state": {"method": "r²SCAN+rVV10", "program": "dft", "energy_above_hull_meV_per_atom": 24, "band_gap_eV": 1.05, "band_gap_with_spin_orbit_eV": 1.01, "magnetic_order": "none"}, "run_times": {"this_property": ["HSE06 single point with band energies, 2 runs (8 atoms): 20 s (18 k-points, bands at 2 k-points) and 50 s (54 k-points, bands at 7 k-points) on 16 vCPUs (Intel Xeon).", "HSE06+SOC single point with band energies (8 atoms, 18 k-points, bands at 2 k-points): 2.2 min on 16 vCPUs (Intel Xeon).", "Together these used 53 vCPU-minutes."]}}